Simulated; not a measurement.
{"formula": "KNd2NbO6", "space_group": "C2/m", "property": "electric field gradients and quadrupole couplings", "method": {"name": "r²SCAN", "program": "our DFT code", "known_error": "In our tests on 74 crystals, 83 quadrupole couplings of various elements lay typically 10% from the measured ones, and within 25% four times in five, though small ones can be far off."}, "notes": ["The gradients are for atoms at rest. Vzz is the tensor's principal value of largest size. A coupling is the size of eQVzz/h, for the isotope's tabulated quadrupole moment Q (Stone, IAEA, INDC(NDS)-0833, 2021). A site's number counts its element's sites in the structure's order.", "Any hyperfine field from the 4f moments of Nd is left out.", "The remaining notes are on the crystal's structure and ground state.", "Nd is calculated as trivalent, with its 4f electrons held in the core, so their moment and levels are left out. Its PAW file is pslibrary's, regenerated with an added f projector that was set by agreement with VASP.", "The gap in r²SCAN is usually too narrow, but the 4f levels that are left out, above all Pr's and Tb's, can really lie inside a wide gap, and make the real one narrower still."], "caution": "Some of these results are doubtful; see the notes after them.", "values": {"sites": {"K": {"Vzz_1e21_V_per_m2": 2.27, "asymmetry": 0.59, "isotope": "39K", "quadrupole_coupling_size_MHz": 3.3, "highest_NQR_line_MHz": 1.74}, "Nd1": {"Vzz_1e21_V_per_m2": null}, "Nd2": {"Vzz_1e21_V_per_m2": null}, "Nb": {"Vzz_1e21_V_per_m2": 8.94, "asymmetry": 0.05, "Vzz_axis": "towards a neighbouring O", "isotope": "93Nb", "quadrupole_coupling_size_MHz": 69.1, "highest_NQR_line_MHz": 11.5}, "O1": {"Vzz_1e21_V_per_m2": 0.74, "asymmetry": 0.73, "isotope": "17O", "quadrupole_coupling_size_MHz": 0.458, "highest_NQR_line_MHz": 0.127}, "O2": {"Vzz_1e21_V_per_m2": -1.25, "asymmetry": 0.99, "isotope": "17O", "quadrupole_coupling_size_MHz": 0.776, "highest_NQR_line_MHz": 0.206}, "O3": {"Vzz_1e21_V_per_m2": 2.34, "asymmetry": 0.51, "isotope": "17O", "quadrupole_coupling_size_MHz": 1.45, "highest_NQR_line_MHz": 0.414}, "O4": {"Vzz_1e21_V_per_m2": -2.44, "asymmetry": 0.77, "isotope": "17O", "quadrupole_coupling_size_MHz": 1.51, "highest_NQR_line_MHz": 0.415}}}, "structure": {"cell": {"a": 12.594, "b": 5.717, "c": 8.751, "beta": 105.9}, "sites": [["K", "4i", 0.1151, 0, 0.4794], ["Nd", "4i", 0.1296, 0, 0.9293], ["Nd", "4i", 0.4111, 0, 0.7958], ["Nb", "4i", 0.3415, 0, 0.298], ["O", "4g", 0, 0.2507, 0], ["O", "4i", 0.325, 0, 0.5], ["O", "8j", 0.0483, 0.2676, 0.7071], ["O", "8j", 0.2359, 0.2331, 0.168]], "relaxed_in": "r²SCAN", "starting_structure": "a calculated one from the Materials Project"}, "ground_state": {"method": "r²SCAN", "program": "our DFT code", "energy_above_hull_meV_per_atom": 0, "magnetic_order_without_4f_moments": "none"}, "notes_on_the_results": {"notes": ["In 10²¹ V/m², Vzz comes out as +3.11 (asymmetry 0.26) at Nd1 and +5.06 (asymmetry 0.68) at Nd2. That isn't given as a value, since the 4f electrons are frozen as a round shell, which leaves out their own gradient.", "By Löwdin's projections, Nb's d orbitals hold 3.16 electrons, and dxy + dx²−y² − (dxz + dyz)/2 − dz² is −0.12, with z along the axis of Vzz. These counts move charge from anions to cations, so they compare only between sites with like neighbours, and to about 0.03 electron. A positive imbalance makes Vzz more positive, but uneven p orbitals, which aren't counted, often outweigh it.", "Where the asymmetry is near 1, Vzz's sign and axis say little."]}, "run_times": {"this_property": ["Our DFT code, r²SCAN single point with electric field gradients (20 atoms, 162 k-points): 9 s on 16 vCPUs (AMD EPYC).", "Our DFT code, r²SCAN single point (20 atoms, 162 k-points): 15 s on 16 vCPUs (AMD EPYC).", "Together these used 6.4 vCPU-minutes."]}}